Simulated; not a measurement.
{"formula": "RbKAgBi", "space_group": "Amm2", "property": "refractive index and optical absorption", "method": {"name": "r²SCAN with spin–orbit coupling, by independent particles, with the shift that would give HSE06's gap without the coupling, and without excitons, local fields or phonons", "program": "dft", "known_error": "In our tests it missed 15 measured gaps of compounds of Tl, Pb or Bi by 0.4 eV on average, mostly too low, and eight refractive indices were 4% too high."}, "notes": ["Each transition is smeared by 0.1 eV, which limits how well an onset is placed.", "The remaining notes are on the crystal's structure and ground state.", "The gap in r²SCAN+rVV10 is typically 20 to 30% too narrow, by our tests.", "With spin–orbit coupling a gap in r²SCAN+rVV10 is usually too narrow, so it needn't be nearer the real one than the gap without."], "caution": "Some of these results are doubtful; see the notes after them.", "values": {"refractive_index_at_long_wavelengths": 2.86, "electronic_permittivity": 8.17, "refractive_index_at_589_nm": 3.75, "refractive_index_at_589_nm_by_polarisation": {"along a": 3.73, "along b": 2.9, "along c": 4.46}, "birefringence_at_long_wavelengths": 0.588, "birefringence_at_589_nm": 1.56, "abbe_number": null, "onset_of_direct_absorption_at_1_per_μm_eV": 1.44, "onset_above_band_gap_eV": 0.37, "onset_of_direct_absorption_at_10_per_μm_eV": 1.82, "direct_absorption_at_589_nm_per_μm": 29, "efficiency_of_an_ideal_solar_cell_0.5_μm_thick_by_direct_absorption_percent": 22.4}, "structure": {"cell": {"a": 6.416, "b": 10.816, "c": 8.462}, "sites": [["Rb", "4d", 0, 0.1727, 0], ["K", "4e", 0.5, 0.1708, 0.3057], ["Ag", "4c", 0.2485, 0, 0.6495], ["Bi", "2a", 0, 0, 0.3811], ["Bi", "2b", 0.5, 0, 0.916]], "relaxed_in": "r²SCAN+rVV10", "starting_structure": "a calculated one from the Open Quantum Materials Database"}, "ground_state": {"method": "r²SCAN+rVV10", "program": "dft", "energy_above_hull_meV_per_atom": 5, "magnetic_order": "none"}, "notes_on_the_results": {"notes": ["Every transition is moved up by 0.18 eV, which without the coupling would make the least direct gap 1.47 eV, as in HSE06. The coupling narrows r²SCAN's least direct gap by 0.13 eV, to 1.17 eV, which the shift makes 1.35 eV. It narrows r²SCAN's band gap by 0.25 eV, and the same change turns the 1.31 eV in HSE06 into 1.07 eV.", "The absorption at 589 nm is rough: near that height above the edge, a sum on this k-mesh without the coupling is up to 20% off the converged absorption. The absorption that is given below without the coupling is the converged one.", "Some polarisation reaches 1 per μm at 1.41 eV, and at 1.52 eV all of them do, a spread of 0.11 eV. By axis, it is first reached at 1.41 eV along a, 1.52 eV along b and 1.41 eV along c.", "Up to 8 eV, the mean ε₂, smoothed by 0.1 eV, has a peak of 13 at 2.6 eV.", "Light of 589 nm lies above the direct gap, so the index there is the real part of a complex one, which we haven't tested and which can change fast with the wavelength. The mean index doesn't rise from 656 nm to 486, where it is 4.07 and 3.21, so it has no Abbe number.", "Sunlight (AM1.5G) offers 45.0 mA/cm² above the band gap of 1.07 eV, of which a film 500 nm thick on a mirror, with no reflection at its front, absorbs 31.7 by direct transitions. With only the radiative loss of a perfect absorber with that gap, a film's efficiency would be 22.4%.", "Without the coupling, by the same functional and shift, absorption would reach 1 per μm at 1.80 eV, which is 0.49 eV above its band gap of 1.31 eV; at 589 nm the absorption would be 8.9 per μm and the index 4.23; a film's efficiency would be 18.9%."]}, "run_times": {"this_property": ["r²SCAN single point, 2 runs (8 atoms): 11 s (36 k-points) and 20 s (144 k-points) on 4 vCPUs (Intel Xeon).", "r²SCAN single point with band energies, 2 runs (8 atoms, 36 k-points): 18 s (bands at 18 k-points) and 31 s (bands at 55 k-points) on 4 vCPUs (Intel Xeon).", "HSE06 single point with band energies (8 atoms, 75 k-points, bands at 5 k-points): 31 s on 16 vCPUs (Intel Xeon).", "r²SCAN+SOC single point with band energies (8 atoms, 36 k-points, with a search for the band edges over many further k-points): 17 s on 16 vCPUs (Intel Xeon).", "r²SCAN+SOC single point with independent-particle optics (8 atoms, 105 k-points, 2,835-point k-mesh for the optics, 206 bands): 8.5 min on 16 vCPUs (Intel Xeon).", "r²SCAN single point with independent-particle optics (8 atoms, 105 k-points, 2,835-point k-mesh for the optics, 103 bands): 2.3 min on 16 vCPUs (Intel Xeon).", "r²SCAN single point with independent-particle optics (8 atoms, 72 k-points, 36-point k-mesh for the optics, 103 bands, k·p interpolation between the k-points): 55 s on 4 vCPUs (Intel Xeon).", "Together these used 3.3 vCPU-hours."]}}